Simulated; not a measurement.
{"material": "amorphous Si₄₂Al₃₈B₂₀ oxide", "family": "silicate glasses and oxynitrides", "design": {"base": "Si", "second": "Al", "second_percent": 38, "third": "B", "third_percent": 20, "fourth": null, "fourth_percent": 0, "nitrogen": 0}, "nominal_atomic_percent": {"Al": 14.02, "B": 7.38, "O": 63.1, "Si": 15.5}, "method": "One cell of this glass, which learned potentials quenched from the melt and DFT then relaxed. One cell's values scatter about the glass's. Springs kept the hot anions from pairing. So fast a quench leaves more disorder than a real glass has, and the composition may really crystallise or unmix. VASP then calculated the cells in r²SCAN+rVV10 at one k-point, without spin. A cell counts as relaxed if no force is over 0.15 eV/Å. A learned potential proposes how the ions follow a strain or a field, and directions in which it slides are pinned. That can leave one cell's modulus a fifth too high. The moduli are Voigt's averages, an upper bound. Neighbours are counted within 1.32 times the cation's usual distance to its three nearest anions, and their means are over the cations. The mean bond length averages each kind of bond's median. The formation energy is from the elements' crystals and molecules, whose runs had their own cutoff and k-meshes, with no correction. The electrons' responses are plain r²SCAN's. The spectrum is of independent electrons on a finer mesh, with the empty bands raised by HSE06's shift. Tauc's line is fitted where α is 30,000 to 200,000 per cm, and no gap is given where it ends well below the cells' lowest transitions. The index is at 633 nm, from ε∞ in a finite field, with that spectrum's dispersion.", "check_against_measurements": {"summary": "Against measurements on dense films and bulk glasses of oxides and oxynitrides, this method's mean error, and its root-mean-square error in a change, were: density 1% low and 5% (45 cases); Young's modulus 18% low and 21% (29 cases); index 1% high and 3% (34 cases); dielectric constant κ 3% low and 37% (76 cases); Tauc gap 13% low and 23% (31 cases, and 1 with no value). Over amorphous materials of all sorts, they were 1% high and 2% for 50 bond lengths, and 1% high and 13% for 53 coordination numbers. No formation energy or thermal conductivity was compared.", "properties": {"density": {"bar": "met", "least_change_taken_as_resolved": "12%"}, "Young's modulus": {"bar": "missed, with an error in a change of 21% (23% among films), against a bar of 11% and 64% for predicting no change", "least_change_taken_as_resolved": "26%"}, "refractive index": {"bar": "missed, with an error in a change of 4.1% among films, against a bar of 3.5% and 19% for predicting no change", "least_change_taken_as_resolved": "7%"}, "dielectric constant κ": {"bar": "missed, with an error in a change of 37% (45% among films), against a bar of 15% and 90% for predicting no change", "least_change_taken_as_resolved": "57%"}, "Tauc gap": {"bar": "missed, with an error in a change of 23%, against a bar of 9% and 39% for predicting no change", "least_change_taken_as_resolved": "26%"}, "mean bond length": {"bar": "missed, with an error in a change of 2.7% among films, against a bar of 2% and 22% for predicting no change", "least_change_taken_as_resolved": "4%"}, "mean coordination number": {"bar": "missed, with an error in a change of 13% (15% among films), against a bar of 10% and 69% for predicting no change", "least_change_taken_as_resolved": "17%"}}}, "atoms_in_the_cell": {"Al": 14, "B": 8, "O": 65, "Si": 16}, "density_g_per_cm3": 2.331, "youngs_modulus_gpa": 81.474, "mean_coordination": 4.0, "mean_bond_length_angstrom": 1.661, "formation_energy_ev_per_atom": -2.917, "bulk_modulus_gpa": 51.616, "shear_modulus_gpa": 32.934, "failures": [], "structure_from_the_learned_potential": {"cubic_cell_side_angstrom": 11.163, "positions_angstrom": {"Al": [[8.171, 9.879, 6.826], [10.254, 8.26, 5.925], [10.269, 0.585, 6.693], [0.067, 1.054, 10.532], [2.145, 7.561, 4.887], [2.774, 2.237, 3.687], [7.398, 6.715, 6.039], [5.261, 7.278, 9.883], [3.767, 7.271, 2.749], [7.149, 3.536, 1.103], [1.715, 1.517, 7.726], [10.937, 6.368, 8.572], [10.674, 6.691, 3.22], [2.654, 0.606, 1.374]], "B": [[3.103, 8.01, 0.187], [4.568, 9.881, 0.322], [5.224, 4.728, 11.014], [6.428, 10.099, 4.844], [0.023, 10.917, 1.917], [2.832, 1.257, 9.634], [11.143, 6.019, 0.722], [9.763, 5.388, 6.319]], "O": [[7.447, 0.691, 10.028], [4.0, 7.385, 8.507], [8.185, 9.6, 8.667], [10.007, 1.345, 5.161], [8.322, 8.283, 2.083], [2.858, 7.357, 1.291], [9.76, 7.994, 4.153], [6.612, 10.33, 6.135], [1.751, 3.192, 7.208], [10.547, 2.65, 2.853], [3.309, 6.152, 4.044], [8.044, 10.808, 1.225], [10.43, 9.884, 1.515], [2.255, 8.214, 10.327], [3.87, 5.311, 6.476], [2.359, 9.474, 8.01], [6.882, 7.585, 9.601], [3.7, 3.475, 4.402], [9.776, 5.2, 3.191], [7.378, 6.905, 4.14], [2.011, 3.931, 10.691], [10.5, 4.225, 6.266], [5.258, 10.278, 4.125], [1.493, 0.903, 9.52], [5.424, 6.931, 2.496], [0.976, 8.762, 5.787], [8.646, 0.515, 7.589], [4.495, 8.511, 11.034], [0.162, 5.901, 10.512], [1.309, 2.056, 4.509], [2.583, 2.442, 1.883], [6.482, 4.342, 10.865], [9.917, 9.971, 6.376], [8.439, 5.358, 6.177], [3.122, 8.763, 3.622], [3.275, 1.59, 10.949], [6.846, 4.655, 2.424], [9.454, 7.177, 8.947], [3.173, 0.417, 3.179], [3.015, 10.496, 5.57], [0.879, 6.719, 4.171], [3.368, 7.808, 6.124], [10.921, 7.038, 1.501], [6.566, 1.854, 1.112], [7.51, 9.635, 4.094], [0.006, 4.494, 8.742], [0.056, 4.635, 1.129], [10.489, 6.55, 6.683], [3.41, 1.407, 8.464], [0.995, 0.136, 6.83], [0.089, 0.163, 3.185], [1.339, 7.018, 8.238], [8.865, 3.58, 1.134], [10.869, 1.973, 7.76], [9.996, 0.048, 9.91], [0.86, 0.393, 0.942], [10.884, 2.727, 10.612], [3.404, 10.284, 0.848], [5.904, 6.976, 6.839], [5.649, 5.234, 4.626], [4.654, 5.825, 10.496], [8.916, 8.763, 10.884], [8.36, 8.144, 6.317], [5.692, 10.576, 0.207], [4.389, 3.938, 0.694]], "Si": [[0.39, 4.169, 10.469], [2.422, 8.033, 8.731], [11.027, 1.605, 3.986], [8.209, 8.269, 3.678], [4.068, 4.942, 4.89], [4.331, 6.819, 6.913], [0.189, 3.486, 7.397], [3.654, 10.256, 4.116], [8.602, 0.034, 9.132], [8.359, 8.153, 9.521], [9.981, 3.987, 2.169], [8.92, 9.456, 1.136], [1.837, 9.937, 6.537], [6.924, 0.489, 0.399], [6.323, 5.849, 3.278], [3.054, 3.144, 0.461]]}}, "structure_relaxed_by_dft": {"cubic_cell_side_angstrom": 11.165, "positions_angstrom": {"Al": [[8.172, 9.882, 6.832], [10.256, 8.262, 5.929], [10.269, 0.587, 6.692], [0.066, 1.052, 10.535], [2.142, 7.567, 4.879], [2.787, 2.233, 3.684], [7.392, 6.715, 6.038], [5.254, 7.283, 9.875], [3.765, 7.281, 2.75], [7.143, 3.525, 1.121], [1.712, 1.51, 7.719], [10.941, 6.366, 8.583], [10.673, 6.691, 3.219], [2.659, 0.607, 1.373]], "B": [[3.096, 8.02, 0.186], [4.581, 9.874, 0.328], [5.239, 4.734, 11.02], [6.422, 10.109, 4.862], [0.033, 10.912, 1.91], [2.844, 1.246, 9.62], [11.127, 6.032, 0.711], [9.769, 5.395, 6.316]], "O": [[7.441, 0.687, 10.03], [3.987, 7.387, 8.508], [8.19, 9.605, 8.668], [10.014, 1.342, 5.155], [8.322, 8.298, 2.095], [2.854, 7.37, 1.295], [9.765, 7.992, 4.159], [6.61, 10.342, 6.156], [1.758, 3.191, 7.215], [10.614, 2.66, 2.859], [3.313, 6.16, 4.044], [8.066, 10.828, 1.227], [10.442, 9.879, 1.502], [2.247, 8.237, 10.327], [3.866, 5.313, 6.482], [2.35, 9.48, 8.009], [6.878, 7.578, 9.589], [3.71, 3.48, 4.388], [9.774, 5.201, 3.185], [7.379, 6.913, 4.145], [2.006, 3.92, 10.69], [10.517, 4.236, 6.258], [5.251, 10.276, 4.144], [1.488, 0.93, 9.516], [5.426, 6.953, 2.5], [0.968, 8.761, 5.78], [8.652, 0.516, 7.588], [4.491, 8.508, 11.029], [0.159, 5.906, 10.503], [1.338, 2.016, 4.528], [2.589, 2.438, 1.882], [6.502, 4.347, 10.882], [9.922, 9.97, 6.392], [8.445, 5.368, 6.171], [3.117, 8.766, 3.628], [3.281, 1.59, 10.939], [6.839, 4.667, 2.42], [9.463, 7.186, 8.954], [3.18, 0.418, 3.178], [3.007, 10.503, 5.572], [0.88, 6.714, 4.168], [3.36, 7.812, 6.119], [10.907, 7.044, 1.499], [6.547, 1.85, 1.116], [7.505, 9.64, 4.108], [0.006, 4.493, 8.742], [0.028, 4.637, 1.109], [10.494, 6.559, 6.689], [3.416, 1.35, 8.44], [0.979, 0.131, 6.832], [0.09, 0.15, 3.184], [1.337, 7.02, 8.237], [8.858, 3.527, 1.174], [10.87, 1.975, 7.749], [9.995, 0.046, 9.916], [0.866, 0.397, 0.939], [10.872, 2.723, 10.612], [3.42, 10.294, 0.854], [5.897, 6.991, 6.832], [5.651, 5.25, 4.63], [4.662, 5.827, 10.491], [8.891, 8.764, 10.892], [8.355, 8.148, 6.311], [5.72, 10.547, 0.216], [4.393, 3.935, 0.692]], "Si": [[0.384, 4.164, 10.469], [2.415, 8.041, 8.733], [11.052, 1.593, 3.991], [8.212, 8.28, 3.691], [4.07, 4.946, 4.893], [4.323, 6.827, 6.913], [0.193, 3.489, 7.394], [3.65, 10.262, 4.119], [8.602, 0.041, 9.134], [8.354, 8.157, 9.522], [9.988, 3.973, 2.179], [8.924, 9.463, 1.14], [1.827, 9.938, 6.535], [6.924, 0.486, 0.405], [6.325, 5.863, 3.278], [3.058, 3.14, 0.456]]}}, "run_times": ["melt and quench on the learned potential PET-MAD-S 1.6 (with VASP's single points, to correct its pressure), 6 runs (100 to 103 atoms): 7,105 to 9,370 s each on 4 vCPUs (AMD EPYC).", "r²SCAN+rVV10 relaxation in VASP, 6 runs (100 to 103 atoms): 163 to 798 s each on 16 vCPUs (AMD EPYC).", "r²SCAN response to a field in VASP, 4 runs (100 to 103 atoms): 903 to 1,443 s each on 16 vCPUs (AMD EPYC).", "r²SCAN response to a field in VASP (again, by damped steps, as the Born charges had missed their sum rule), 3 runs (103 atoms): 1,242 to 2,141 s each on 16 vCPUs (AMD EPYC, Intel Xeon).", "r²SCAN+rVV10 force constants in VASP, 4 runs (100 to 103 atoms): 619 to 749 s each on 16 vCPUs (AMD EPYC, Intel Xeon).", "r²SCAN+rVV10 elastic constants in VASP, 6 runs (100 to 103 atoms): 841 to 1,292 s each on 16 vCPUs (AMD EPYC, Intel Xeon).", "HSE06 levels in VASP, 4 runs (100 to 103 atoms): 108 to 157 s each on 16 vCPUs (AMD EPYC).", "r²SCAN optical spectrum in VASP, 4 runs (100 to 103 atoms): 651 to 762 s each on 16 vCPUs (AMD EPYC)."]}